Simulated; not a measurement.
{"formula": "AgTe", "space_group": "C2/m", "property": "electric field gradients and quadrupole couplings", "method": {"name": "r²SCAN+rVV10", "program": "dft", "known_error": "In our tests on 74 crystals, 83 quadrupole couplings of various elements lay typically 10% from the measured ones, and within 25% four times in five, though small ones can be far off."}, "notes": ["The gradients are for atoms at rest. Vzz is the tensor's principal value of largest size.", "Spin–orbit coupling is left out, which can move the gradients at and beside Te. In our tests it moved some heavy elements' by next to nothing, and Bi's in Bi₂Se₃ by over half."], "caution": "Some of these results are doubtful; see the notes after them.", "values": {"sites": {"Ag": {"Vzz_1e21_V_per_m2": 4.32, "asymmetry": 0.81, "Vzz_axis": "along b (towards a neighbouring Ag)"}, "Te": {"Vzz_1e21_V_per_m2": 38.4, "asymmetry": 0.24}}}, "structure": {"cell": {"a": 8.87, "b": 3.121, "c": 8.619, "beta": 121.52}, "sites": [["Ag", "4i", 0.1896, 0, 0.0999], ["Te", "4i", 0.02, 0, 0.2974]], "relaxed_in": "r²SCAN+rVV10", "starting_structure": "a calculated one from the Alexandria database"}, "ground_state": {"method": "r²SCAN+rVV10", "program": "dft", "energy_above_hull_meV_per_atom": 30, "magnetic_order": "none"}, "notes_on_the_results": {"notes": ["By Löwdin's projections, Ag's d orbitals hold 9.87 electrons, and dxy + dx²−y² − (dxz + dyz)/2 − dz² is −0.02, with z along the axis of Vzz. These counts move charge from anions to cations, so they compare only between sites with like neighbours, and to about 0.03 electron. A positive imbalance makes Vzz more positive, but uneven p orbitals, which aren't counted, often outweigh it.", "At Te, a coarser mesh of k-points may change the gradient by up to a quarter, or by 0.04 × 10²¹ V/m² where it is small.", "Where the asymmetry is near 1, Vzz's sign and axis say little.", "The remaining notes are on the crystal's structure and ground state.", "Another structure of this formula, a measured one (COD 9003495) in space group Pnma, lies 22 meV per atom below the crystal."]}, "run_times": {"this_property": ["r²SCAN+rVV10 single point with electric field gradients, 2 runs (4 atoms): 38 s (4,320 k-points) and 63 s (10,240 k-points) on 16 vCPUs (Intel Xeon).", "r²SCAN+rVV10 single point (4 atoms, 2,400 k-points): 23 s on 16 vCPUs (Intel Xeon).", "Together these used 33 vCPU-minutes."]}}